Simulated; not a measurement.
{"formula": "PbCu2O2", "space_group": "C2/c", "property": "relaxed structure and ground state", "method": {"name": "BEEF-vdW", "program": "VASP 6.6.1", "in_general": "The crystal is relaxed with density functional theory in VASP, a plane-wave PAW code, using BEEF-vdW, a nonlocal van der Waals functional that was trained on molecules, solids and surfaces, with spin. DFT starts from a learned potential's guess (PET-MAD or PET-OMat) where that lies near the starting structure, and from the starting structure too where the guess goes far. A few collinear magnetic orders are tried wherever a moment survives, and the relaxation keeps the starting symmetry unless such an order lowers it. All this is at 0 K, for perfectly ordered crystals, without zero-point energy, spin–orbit coupling or a Hubbard U. VASP gives the energies, forces and stresses, and our own optimiser moves the atoms and the cell, with the stress corrected for the finite cutoff.", "caveats": ["Spin–orbit coupling, which is left out, may narrow or close this gap. In our tests on 186 insulators with lead, pooled over methods from PBE and r²SCAN to hybrids and G₀W₀, it took 0.3 eV off the gap in the median, and up to 1.4."]}, "values": {"volume_Å3_per_atom": 16.34, "density_g_per_cm3": 7.44, "formation_energy_eV_per_atom": -0.732, "band_gap_eV": 0.84, "least_direct_gap_eV": 0.96, "magnetic_order": "none"}, "structure": {"cell": {"a": 8.356, "b": 8.58, "c": 6.142, "beta": 132.07}, "sites": [["Pb", "4e", 0, 0.3704, 0.25], ["Cu", "4a", 0, 0, 0], ["Cu", "4c", 0.25, 0.25, 0], ["O", "8f", 0.1722, 0.177, 0.2057]], "relaxed_in": "BEEF-vdW", "starting_structure": "a measured one from the Crystallography Open Database", "before_relaxation": {"space_group": "C2/c", "cell": {"a": 8.222, "b": 8.289, "c": 6.015, "beta": 132.62}, "sites": [["Pb", "4e", 0, 0.3725, 0.25], ["Cu", "4a", 0, 0, 0], ["Cu", "4c", 0.25, 0.25, 0], ["O", "8f", 0.1708, 0.1833, 0.2101]]}}, "measured": ["Measured at an unlisted temperature: a = 8.222 Å, b = 8.289 Å, c = 6.015 Å and β = 132.62° (Szillat and Teske, Zeitschrift für anorganische und allgemeine Chemie 620, 1307, 1994; COD 1535315). The relaxed volume is 8.4% larger. In the measured cell, the relaxed fractional coordinates put every atom within 0.07 Å of its measured place."], "notes_on_the_results": {"notes": ["Relaxed PbCu₂O₂: space group C2/c, 10 atoms in the primitive cell, 16.34 Å³ per atom, 7.44 g/cm³", "Neighbours: Pb has 4 O (2 at 2.33 and 2 at 2.56 Å) [PbO₄, all to one side, with angles of 81, 86, 89 and 162°]. Cu1 has 2 O at 1.88 Å (180° apart). Cu2 has 2 O at 1.87 Å (180° apart). O has 2 Cu at 1.87 and 1.88 Å (106° apart) and 2 Pb at 2.33 and 2.56 Å. The shortest Cu–Cu distance is 2.99 Å, Pb–Cu 3.48 Å and Pb–Pb 3.74 Å.", "Formation energy: −0.732 eV per atom, from fcc Pb (space group Fm-3m), fcc Cu (space group Fm-3m) and O₂ molecules.", "Magnetism: no moments survive from a start with parallel spins.", "Band gap (BEEF-vdW): 0.84 eV, indirect, from a point near k = (0.27, 0.08, −0.43) to the zone-boundary point k = (0, 1, 0). The least direct gap is 0.96 eV, at the zone-boundary point k = (0, 1, 0). Spin–orbit coupling, which is left out, may narrow or close this gap. In our tests on 186 insulators with lead, pooled over methods from PBE and r²SCAN to hybrids and G₀W₀, it took 0.3 eV off the gap in the median, and up to 1.4. Here k is in the reciprocal axes of the conventional cell."]}, "run_times": {"this_calculation": ["VASP, BEEF-vdW single point, 2 runs (10 atoms): 80 s (3×3×3 k-mesh, spin-polarised, light settings) and 90 s (5×5×5 k-mesh) on 16 vCPUs.", "The learned potential PET-OMat, finite-difference Hessian to precondition DFT's relaxation (10 atoms): 10 s on 4 vCPUs (Intel Xeon).", "VASP, BEEF-vdW relaxation (10 atoms, 3×3×3 k-mesh, 3 steps): 1.9 min on 16 vCPUs (AMD EPYC).", "VASP, BEEF-vdW single point with band energies (10 atoms, 60 k-points, bands at 169 k-points): 4.6 min on 16 vCPUs (AMD EPYC).", "Together these used 2.5 vCPU-hours."]}}